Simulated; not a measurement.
{"formula": "Ba2MgC6O6N6", "space_group": "R-3", "property": "point defect", "of": {"defect": "Co on Mg's site"}, "method": {"name": "r²SCAN supercell at one k-point, searched from several starting structures in PBEsol, relaxed in VASP, given its energies by single points in our DFT code, corrected for its size, and set against HSE06's band edges", "program": "VASP 6.6.1 for the supercells' structures, with our DFT code for their energies, our DFT code for the band edges and the permittivity, and pydefect 0.10.1 for the correction", "known_error": "Twenty-nine levels of Ti to Cu, nearly all in tetrahedral semiconductors, were 0.2 eV from measured ones on average, but both in gaps of over 3.5 eV were 0.8 too high; formation energies were 0.5 eV off for Schottky and Frenkel pairs, nearly all in halides, and a like calculation of neutral oxygen vacancies was 0.8 eV off. All those tests but the oxygen vacancies' had VASP's energies for the supercells, and not our DFT code's. The cells weren't relaxed again in our DFT code, which would usually change the energies only slightly. A capture's relaxation and emission peak are more sensitive to that."}, "notes": ["Charges from +3 to −1 were calculated, in a supercell of 84 atoms whose images lie 9.9 Å apart. There, at one mean-value k-point, away from Γ, VASP relaxed 26 defect structures with PBEsol, and then, with r²SCAN, the best at each charge that the defect held. A relaxation stops, often at its first step in the second functional, once it is predicted to gain under 4 meV more in the first or 8 meV in the second, and that gain is counted. One that runs out of steps may have up to 50 meV left. The size correction (after Kumagai and Oba) uses a static permittivity of 6.9 to 8.7 by axis.", "The remaining notes are on the crystal's structure and ground state.", "The gap in r²SCAN is typically 20 to 30% too narrow, by our tests."], "caution": "Some of these results are doubtful; see the notes after them.", "values": {"host_band_gap_eV": 5.69, "stable_charges": [2, 1, 0, -1], "transition_levels": [{"charges": "+2/+1", "above_valence_band_eV": 0.2, "below_conduction_band_eV": 5.5}, {"charges": "+1/0", "above_valence_band_eV": 1.27, "below_conduction_band_eV": 4.42}, {"charges": "0/-1", "above_valence_band_eV": 4.53, "below_conduction_band_eV": 1.16}], "formation_energy_with_fermi_level_at_valence_band_top_eV": {"+2": -0.54, "+1": -0.34, "0": 0.94, "-1": 5.47}, "formation_energy_with_fermi_level_in_mid_gap_eV": 0.94, "growth_for_these_energies": {"chemical_potentials_from_elements_at_0_K_eV": {"Co": 0.0, "Mg": -3.25}, "in_equilibrium_with": ["elemental C", "elemental Co", "solid MgO from the Materials Project", "solid BaCO₃ from the Materials Project", "solid BaC₂O₂N₂ from the Materials Project"]}, "unpaired_electrons": {"+2": null, "+1": null, "0": 3, "-1": 2}, "capture_of_a_carrier": {"charge_before": 1, "captures": "electron", "zero_phonon_line_eV": 4.42, "relaxation_energy_eV": 0.76, "mean_phonon_energy_meV": 103, "huang_rhys_factor": 7.4, "classical_barrier_to_nonradiative_capture_eV": 4.39, "emission_peak_if_radiative_eV": 3.66, "emission_width_at_300_K_eV": 0.67}}, "structure": {"cell": {"a": 6.986, "c": 16.975}, "sites": [["Ba", "6c", 0, 0, 0.216], ["Mg", "3a", 0, 0, 0], ["C", "18f", 0.0583, 0.2121, 0.5896], ["O", "18f", 0.0265, 0.7772, 0.0778], ["N", "18f", 0.0595, 0.219, 0.4101]], "relaxed_in": "r²SCAN", "starting_structure": "a measured one from the Crystallography Open Database"}, "ground_state": {"method": "r²SCAN", "program": "our DFT code", "energy_above_hull_meV_per_atom": 2, "magnetic_order": "none"}, "notes_on_the_results": {"notes": ["Aligned by the mean electrostatic potential, HSE06's valence-band top lies 0.60 eV below r²SCAN's, and its conduction-band bottom 0.37 eV above r²SCAN's, whose gap is 4.73 eV with the supercell's settings. Unless it is said below, a deep level stays put while those edges move, so its depth changes by that edge's shift.", "The formation energies and levels are from single points in our DFT code with r²SCAN, at the same k-point, on the structures that VASP relaxed: the perfect cell's and the defect's at charges of +3, +2, +1, 0 and −1. The elements' energies are our DFT code's too, as the chemical potentials are. The structures, the spins, the orbitals that decide which states count and the relaxation that follows a capture are VASP's. So are r²SCAN's own gap and band edges above, and the energy by which the perfect crystal traps a carrier, which therefore compares only roughly with the energies here.", "At a charge of +1, with four unpaired electrons and 78% of the atoms' spin on one Co, it has 6 O at 1.98 to 2.10 Å, where Mg had 6 O at 2.12 Å. At a charge of 0, with three unpaired electrons and 92% of the atoms' spin on one Co, it has 6 O at 2.12 Å, where Mg had 6 O at 2.12 Å. At a charge of +2, with one unpaired electron and 58% of the atoms' spin on one Co, it has 6 O at 1.94 Å, where Mg had 6 O at 2.12 Å. At a charge of −1, with two unpaired electrons and 95% of the atoms' spin on one Co, it has 6 O at 2.20 Å, where Mg had 6 O at 2.12 Å.", "By these energies the crystal can't form from N₂ and O₂ at 1000 K and 1 bar (−1.03 eV for N and −1.10 eV for O), so the growth that needs the least of those gases is taken, whether or not it is the best.", "At a charge of +1 the defect can capture an electron from the conduction-band bottom, which frees 4.42 eV. The atoms then move, by 2.1 amu^½ Å in mass-weighted distance, and give 0.76 eV to phonons, so the emission peaks at 3.66 eV. Of that relaxation, 0.32 eV is the correction for the cell's size, mostly for the ions' polarisation beyond it. The motion and its forces are only those within the cell. By the forces that set off that motion, the phonons' mean energy is 103 meV, and so the Huang–Rhys factor is 7.4. That makes the band 0.66 eV wide at half its height in the cold, and 0.67 eV at 300 K. The two states' parabolas cross 4.4 eV up, which is the classical barrier to capture without light. Any error in HSE06's gap passes into these energies. Stiff modes rule the phonons' mean energy, so the Huang–Rhys factor is a lower bound. This isn't the light of a transition within Co's own d or f shells, which wasn't calculated. The electron is taken from its band's edge, though by this method it first traps itself in this crystal, by 0.45 eV, which would lower the zero-phonon line by as much. In our tests in GaN, this method's emission peaks were 0.15 to 0.9 eV too low.", "At a charge of 0 at least one starting structure didn't settle, or rearranged the whole cell, and is left out. Where Co has a partly filled d or f shell, its levels are less sure, since r²SCAN misplaces such a shell. The spin isn't settled, since with five unpaired electrons the charge of +2 lies only about 0.07 eV higher than with one; and with no unpaired electrons the charge of +1 lies only about 0.04 eV higher than with four. That near the valence-band top, and at so high a charge, (+2/+1) may not lie in the gap at all, given the error of the correction for the cell's size.", "These numbers aren't settled, and are only for information. With the Fermi level at the valence-band top, the formation energy came out at −0.31 eV at a charge of +3.", "With the Fermi level less than 0.34 eV above the valence-band top, or less than 0.23 eV below the conduction-band bottom, its energy is below zero, so it would form until it had pushed the Fermi level back.", "The level (+2/+1) lies inside r²SCAN's own valence band, and would leave the gap if it moved with that edge to HSE06's. By this method, the last hole at a charge of +2 is bound hardly more deeply, if at all, than one that traps itself in the perfect crystal, which gains 0.55 eV with its self-interaction avoided. So it may belong or pass to the host, and that charge may not be stable. Only the nearest neighbours are listed, so longer bonds may be left out. HSE06 often makes so wide a gap too narrow, by a few tenths of an eV or, in the widest, by over 2 eV, so levels may lie further from one edge or both than is given, and one just inside the true gap may be missed. The edges' error also passes into the formation energies of charged states, and of those with a shallow or localised carrier."]}, "run_times": {"this_property": ["Our DFT code, r²SCAN single point (21 atoms, 50 k-points): 9 s on 4 vCPUs (AMD EPYC).", "Our DFT code, HSE06 single point with band energies (21 atoms, 3×3×3 k-mesh, bands at 2 k-points): 35 s on 16 vCPUs (AMD EPYC).", "Our DFT code, r²SCAN single point with band energies (21 atoms, 98 k-points, bands at 4 k-points): 12 s on 4 vCPUs (AMD EPYC).", "Our DFT code, r²SCAN DFPT Γ-point phonons, permittivity and Born charges with their ground state (21 atoms, 50 k-points, further k-points of its own for the field's response): 28 s on 16 vCPUs (AMD EPYC).", "pydefect, finite-size charge corrections, 32 runs: 2 to 3 s each on 4 vCPUs, summing to 71 s.", "Our DFT code, r²SCAN single point, 6 runs (84 atoms, 1 k-point): from 30 s to 95 s (spin-polarised, charged cell) on 4 vCPUs (Intel Xeon), summing to 6.7 min.", "Its runs, timed or not, include those on the perfect crystal, and any on an element, but not those behind its hull of competing phases."]}}